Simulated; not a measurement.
{"material": "amorphous SiO₂/largely crystalline HfO₂ with an oxide layer of 75% Y and 25% Gd", "family": "dipole layers between amorphous silica and largely crystalline hafnia", "design": {"dopant": "Y", "codopant": "Gd", "share": 25}, "added_cations_1e14_per_cm2": {"Gd": 1.81, "Y": 5.44}, "method": "Learned potentials made this structure. NEP89 quenched the two films, and PET-MAD relaxed them, and then, with every mass set to 25 u, melted the middle of the stack at 5000 K, held it at 3200 K for 4.5 ps, cooled it to 1400 K in 9 ps and then to 100 K, and relaxed it. r²SCAN in VASP at 420 eV (PAW, Γ point, dipole correction) then relaxed it for up to 12 steps, towards 0.12 eV/Å. Atoms tagged 0 stayed where the potentials put them, and those tagged 2 moved as one body. A threshold shift is the vacuum step of a blank, which is the same stack with a layer of HfO₂, less this stack's. The learned potential is poor for open 4f shells, so it melted Y in place of Gd, and only the DFT relaxation tells the two apart. There Gd is trivalent, with its 4f electrons held in the core, so their levels are left out of the gap. Our DFT code has no PAW file of Eu, Gd or Yb with 4f in the core, so VASP calculated these cells. The undoped ones are our DFT code's.", "check_against_measurements": "This method missed its check: for six elements, differences between mean shifts were 0.32 V off, where 0.25 was allowed and predicting no change gives 0.44. That supports a large change's direction, and not its size. The other quantities are unchecked. Measured with Gd alone, in other stacks: about −0.35 V from a cap of unknown dose, though +0.11 V without the gate's silicon overlayer (Caraveo-Frescas et al., Applied Physics Letters, 2012). Measured with Y alone, in other stacks: −0.14 V for 0.1 nm of its oxide, and −0.22 V for 0.7 nm (Zheng et al., IEEE Transactions on Electron Devices, 2022).", "limits": "There is no silicon channel, gate metal or fixed charge, and the layer was put at the interface by hand. The potentials have no explicit long-range electrostatics. PET-MAD's energies favour large dipoles more than r²SCAN's do, so it probably exaggerates differences between layers. The slab's free faces can set its gap. The melt's height is fixed by an assumed volume for each oxide, which the added thickness mostly repeats.", "note": "This is one small glass. Its step scatters from glass to glass by 0.6 to 1.2 V, depending on the layer, so only the mean of many is a prediction. A state's shares are of its weight inside VASP's PAW spheres, and another division would give other shares.", "zero_of_the_shifts": "The blank only adds HfO₂ to HfO₂, which should shift nothing, yet its vacuum step lies 0.26 ± 0.05 V from that of the stack with no layer, for an unknown cause. So the zero of these shifts is unsure by about that much, and those from the blank were mostly more negative than the measured ones.", "threshold_shift_of_all_cells_V": {"mean": -0.417, "standard_error": 0.066, "cells": 128, "mean_from_the_stack_with_no_layer": -0.152}, "r2SCAN": {"vacuum_step_hafnia_less_silica_eV": -1.388, "slab_gap_eV": 3.557, "highest_filled_state_shares": {"Si": 0.0, "O": 0.92, "Hf": 0.08, "Y": 0.0, "Gd": 0.0}, "lowest_empty_state_shares": {"Si": 0.0, "O": 0.17, "Hf": 0.83, "Y": 0.0, "Gd": 0.0}, "threshold_shift_V": 0.228, "largest_force_left_eV_per_angstrom": 0.11, "dopants": {"Gd": {"effective_coordination_number": 5.12, "oxygen_bond_angstrom": 2.278, "share_of_its_oxygens_on_Si": 0.18, "share_of_its_oxygens_on_Hf": 0.73}, "Y": {"effective_coordination_number": 5.05, "oxygen_bond_angstrom": 2.247, "share_of_its_oxygens_on_Si": 0.37, "share_of_its_oxygens_on_Hf": 0.67}}, "Si_O_Si_bridges": 43, "oxygens_on_one_Si": 10, "O_O_bonds": 0}, "structure_from_the_learned_potentials": {"cell_angstrom": [10.5, 10.5, 30.0], "elements": "Si Si O O Si O Si O Si Si O O O O O O Si O O Si O O Si O O O O O Si O O O O Si O O Si Si O O Si O Si Si O O Si Si O O O O O O Si O O O O O O O Si O O Si O Si Si O O Si O O O O O O Hf O Hf O O O Hf O O O O O O O Hf O O Hf O O O Hf O Hf Hf Hf Hf O Hf O Hf Hf O Hf O O O O O Hf O O Hf Hf O O Hf Hf O O O O O O O O O Hf Hf O O O Hf O Hf Hf Y Y Y O Y Gd O O O O O O O O Y O O Gd O Y", "tags": "01010000111000011101111001001111111001100001110001010110001110011110111022211112211121111122122211112122122121122121211221212111121112221121111211111111111111111111", "positions_angstrom": [[4.026, 0.804, 6.351], [8.835, 4.433, 10.574], [7.85, 9.579, 5.505], [8.163, 5.785, 9.998], [6.425, 9.243, 6.263], [7.815, 1.216, 8.719], [9.622, 6.257, 6.18], [5.628, 2.714, 8.998], [6.57, 7.602, 11.887], [2.783, 2.656, 10.904], [0.798, 6.071, 12.322], [0.784, 2.546, 5.66], [5.471, 4.987, 5.711], [0.204, 5.222, 5.48], [9.85, 6.064, 7.799], [6.342, 7.574, 10.239], [6.905, 2.057, 9.768], [2.06, 9.874, 9.764], [6.724, 6.075, 7.772], [6.721, 6.22, 9.405], [10.188, 4.273, 9.72], [3.529, 3.956, 10.339], [10.053, 5.452, 13.194], [9.876, 7.841, 5.833], [8.093, 5.905, 5.671], [5.609, 8.436, 12.851], [2.8, 4.302, 5.599], [1.184, 4.244, 7.673], [9.741, 0.038, 13.909], [6.352, 1.119, 10.963], [1.346, 6.249, 9.618], [2.242, 1.911, 9.569], [5.625, 0.655, 13.426], [4.72, 4.043, 9.274], [5.642, 5.161, 9.908], [3.598, 0.368, 7.884], [8.024, 10.09, 8.628], [1.166, 7.018, 11.04], [0.749, 9.604, 16.944], [4.524, 2.376, 6.195], [1.084, 0.961, 5.963], [5.212, 10.276, 5.879], [9.383, 9.387, 6.075], [9.206, 8.995, 11.351], [9.186, 4.538, 12.157], [4.358, 9.939, 11.134], [1.238, 4.073, 6.061], [2.177, 0.593, 8.673], [4.113, 4.438, 7.852], [3.308, 9.294, 14.891], [6.049, 7.687, 5.864], [6.593, 6.104, 12.49], [2.629, 0.649, 5.482], [8.46, 9.629, 10.086], [5.071, 0.725, 11.888], [6.734, 9.429, 7.865], [9.28, 9.691, 7.68], [1.032, 0.646, 7.551], [7.853, 3.175, 10.427], [3.895, 1.852, 11.791], [2.59, 7.78, 11.248], [10.432, 10.447, 5.382], [4.257, 4.004, 6.294], [9.078, 6.485, 13.962], [8.072, 8.211, 12.138], [2.845, 9.383, 11.107], [9.788, 10.165, 12.341], [0.467, 5.274, 8.693], [1.949, 9.468, 14.011], [10.455, 8.084, 10.898], [2.183, 9.957, 12.494], [6.55, 6.152, 6.178], [5.445, 9.791, 23.806], [7.911, 8.372, 22.464], [2.896, 9.914, 23.92], [6.892, 0.093, 16.068], [2.761, 4.683, 17.991], [0.063, 1.19, 21.903], [10.397, 1.545, 19.758], [10.418, 9.942, 23.963], [9.747, 1.368, 23.61], [0.905, 0.268, 14.446], [0.052, 8.198, 21.815], [5.47, 4.811, 17.157], [9.514, 4.705, 23.477], [1.128, 10.22, 20.231], [4.715, 2.179, 17.035], [0.349, 7.875, 19.021], [1.562, 3.026, 11.836], [0.041, 4.911, 21.756], [3.007, 6.572, 23.847], [7.935, 4.52, 22.293], [4.289, 1.297, 18.812], [0.51, 3.031, 23.756], [8.38, 6.397, 23.938], [6.667, 9.976, 22.237], [8.359, 8.055, 17.983], [9.125, 10.368, 19.136], [5.333, 5.12, 21.794], [3.732, 3.911, 16.453], [5.475, 1.316, 22.001], [1.886, 9.287, 18.604], [4.15, 8.254, 23.358], [1.84, 3.027, 22.231], [5.236, 8.464, 19.654], [2.663, 8.281, 21.944], [1.552, 9.978, 22.313], [7.588, 4.989, 18.756], [4.202, 1.068, 23.61], [7.397, 10.029, 17.906], [0.734, 6.252, 16.467], [9.572, 8.047, 23.515], [0.32, 6.457, 23.819], [5.359, 8.233, 21.704], [2.74, 4.819, 22.003], [1.373, 2.793, 20.286], [5.728, 1.758, 24.618], [1.388, 6.148, 18.449], [8.294, 6.665, 20.696], [8.598, 2.977, 24.319], [6.876, 6.346, 22.42], [8.977, 4.741, 20.19], [7.986, 0.887, 22.889], [4.684, 2.993, 19.647], [4.27, 4.955, 23.512], [6.622, 6.492, 17.496], [10.298, 4.95, 18.723], [3.802, 9.804, 19.483], [2.76, 7.647, 17.748], [3.426, 3.032, 23.681], [5.9, 8.613, 17.73], [6.029, 7.097, 15.518], [3.436, 5.204, 15.059], [5.498, 6.784, 23.794], [2.68, 1.163, 22.089], [1.633, 6.482, 22.249], [7.08, 5.77, 14.357], [7.026, 9.304, 20.141], [5.958, 4.31, 24.298], [6.241, 0.9, 18.771], [1.164, 1.058, 16.586], [2.233, 6.361, 20.227], [9.138, 8.395, 19.897], [6.787, 2.825, 23.379], [5.569, 9.274, 14.771], [0.948, 2.628, 13.715], [7.189, 1.935, 14.772], [2.486, 0.751, 17.955], [4.003, 4.99, 19.97], [2.648, 7.066, 15.584], [0.011, 4.421, 14.388], [2.102, 2.582, 15.62], [6.616, 3.928, 14.424], [8.057, 2.82, 16.595], [8.233, 5.901, 16.284], [10.5, 2.088, 17.721], [8.793, 2.753, 20.02], [1.101, 8.145, 14.352], [9.727, 7.747, 15.895], [9.02, 9.509, 14.85], [9.347, 1.602, 14.084], [6.661, 3.116, 18.17], [5.362, 6.551, 19.254], [9.676, 4.252, 16.665]]}, "structure_after_r2SCAN": {"cell_angstrom": [10.5, 10.5, 30.0], "elements": "Si Si O O Si O Si O Si Si O O O O O O Si O O Si O O Si O O O O O Si O O O O Si O O Si Si O O Si O Si Si O O Si Si O O O O O O Si O O O O O O O Si O O Si O Si Si O O Si O O O O O O Hf O Hf O O O Hf O O O O O O O Hf O O Hf O O O Hf O Hf Hf Hf Hf O Hf O Hf Hf O Hf O O O O O Hf O O Hf Hf O O Hf Hf O O O O O O O O O Hf Hf O O O Hf O Hf Hf Y Y Y O Y Gd O O O O O O O O Y O O Gd O Y", "tags": "01010000111000011101111001001111111001100001110001010110001110011110111022211112211121111122122211112122122121122121211221212111121112221121111211111111111111111111", "positions_angstrom": [[4.026, 0.804, 6.351], [8.809, 4.426, 10.547], [7.85, 9.579, 5.505], [8.143, 5.788, 9.992], [6.425, 9.243, 6.263], [7.815, 1.216, 8.719], [9.622, 6.257, 6.18], [5.628, 2.714, 8.998], [6.541, 7.581, 11.854], [2.755, 2.666, 10.908], [0.72, 6.058, 12.32], [0.784, 2.546, 5.66], [5.471, 4.987, 5.711], [0.204, 5.222, 5.48], [9.85, 6.064, 7.799], [6.303, 7.579, 10.212], [6.889, 2.04, 9.768], [2.038, 9.846, 9.728], [6.724, 6.075, 7.772], [6.701, 6.222, 9.396], [10.176, 4.277, 9.715], [3.516, 3.95, 10.333], [9.968, 5.431, 13.176], [9.876, 7.841, 5.833], [8.093, 5.905, 5.671], [5.613, 8.449, 12.817], [2.8, 4.302, 5.599], [1.184, 4.244, 7.673], [9.619, -0.013, 13.858], [6.318, 1.108, 10.967], [1.359, 6.227, 9.626], [2.219, 1.896, 9.588], [5.526, 0.616, 13.421], [4.713, 4.039, 9.275], [5.629, 5.161, 9.907], [3.598, 0.368, 7.884], [8.024, 10.09, 8.628], [1.138, 6.994, 11.043], [0.481, 9.509, 16.884], [4.524, 2.376, 6.195], [1.084, 0.961, 5.963], [5.212, 10.276, 5.879], [9.383, 9.387, 6.075], [9.178, 8.942, 11.313], [9.129, 4.51, 12.134], [4.302, 9.932, 11.125], [1.238, 4.073, 6.061], [2.177, 0.593, 8.673], [4.113, 4.438, 7.852], [3.176, 9.237, 14.83], [6.049, 7.687, 5.864], [6.5, 6.081, 12.451], [2.629, 0.649, 5.482], [8.415, 9.603, 10.08], [5.018, 0.712, 11.872], [6.734, 9.429, 7.865], [9.28, 9.691, 7.68], [1.032, 0.646, 7.551], [7.84, 3.163, 10.403], [3.854, 1.848, 11.793], [2.552, 7.77, 11.277], [10.432, 10.447, 5.382], [4.257, 4.004, 6.294], [8.962, 6.431, 13.95], [8.074, 8.11, 12.088], [2.791, 9.373, 11.089], [9.73, 10.127, 12.297], [0.467, 5.274, 8.693], [1.824, 9.419, 13.949], [10.439, 8.063, 10.847], [2.09, 9.965, 12.455], [6.55, 6.152, 6.178], [5.172, 9.67, 23.683], [7.638, 8.251, 22.341], [2.623, 9.794, 23.797], [6.725, 0.03, 16.057], [2.52, 4.628, 17.864], [-0.213, 1.083, 21.788], [10.127, 1.437, 19.664], [10.146, 9.821, 23.84], [9.474, 1.247, 23.487], [0.769, 0.197, 14.409], [-0.213, 8.081, 21.704], [5.243, 4.703, 17.069], [9.241, 4.584, 23.354], [0.862, 10.115, 20.132], [4.478, 2.066, 16.973], [0.102, 7.776, 18.928], [1.531, 3.05, 11.832], [-0.225, 4.795, 21.644], [2.734, 6.451, 23.724], [7.662, 4.399, 22.17], [4.034, 1.175, 18.734], [0.238, 2.91, 23.633], [8.107, 6.277, 23.814], [6.394, 9.855, 22.114], [8.11, 7.96, 17.919], [8.856, 10.257, 19.104], [5.071, 4.989, 21.684], [3.51, 3.791, 16.38], [5.202, 1.195, 21.878], [1.645, 9.187, 18.526], [3.877, 8.133, 23.235], [1.567, 2.906, 22.108], [4.96, 8.338, 19.54], [2.39, 8.16, 21.821], [1.279, 9.857, 22.19], [7.342, 4.915, 18.682], [3.929, 0.947, 23.488], [7.15, 9.914, 17.881], [0.532, 6.209, 16.387], [9.299, 7.926, 23.392], [0.047, 6.337, 23.696], [5.077, 8.114, 21.587], [2.468, 4.698, 21.88], [1.096, 2.68, 20.178], [5.455, 1.637, 24.495], [1.145, 6.068, 18.35], [8.069, 6.549, 20.613], [8.325, 2.857, 24.196], [6.603, 6.225, 22.297], [8.733, 4.642, 20.08], [7.713, 0.767, 22.766], [4.375, 2.868, 19.576], [3.997, 4.834, 23.389], [6.383, 6.377, 17.412], [10.058, 4.876, 18.628], [3.542, 9.697, 19.417], [2.543, 7.568, 17.699], [3.153, 2.911, 23.558], [5.657, 8.508, 17.645], [5.818, 6.986, 15.444], [3.213, 5.032, 14.957], [5.226, 6.663, 23.671], [2.407, 1.042, 21.966], [1.36, 6.361, 22.126], [6.954, 5.702, 14.304], [6.75, 9.161, 20.045], [5.685, 4.19, 24.175], [5.969, 0.765, 18.722], [0.932, 0.951, 16.517], [1.973, 6.248, 20.127], [8.894, 8.275, 19.812], [6.514, 2.704, 23.256], [5.44, 9.215, 14.753], [0.834, 2.588, 13.662], [7.071, 1.858, 14.704], [2.27, 0.604, 17.839], [3.744, 4.874, 19.858], [2.504, 6.95, 15.502], [-0.085, 4.378, 14.359], [1.9, 2.479, 15.605], [6.548, 3.854, 14.305], [7.871, 2.755, 16.527], [8.022, 5.817, 16.228], [10.274, 1.968, 17.657], [8.53, 2.658, 19.904], [0.962, 8.099, 14.262], [9.538, 7.723, 15.863], [8.836, 9.471, 14.767], [9.237, 1.557, 14.044], [6.445, 2.987, 18.116], [5.127, 6.434, 19.161], [9.487, 4.178, 16.565]]}, "run_times": ["melt and quench of 2 cells with the learned potential PET-MAD, 64 runs (164 atoms): 2,762 to 4,802 s each on 4 vCPUs (AMD EPYC, Intel Xeon).", "r²SCAN relaxation in VASP, 128 runs (164 atoms): 996 to 7,577 s each on 16 vCPUs (AMD EPYC, Intel Xeon).", "HSE06 single point in VASP, 4 runs (164 atoms): 1,537 to 2,194 s each on 16 vCPUs (AMD EPYC, Intel Xeon)."]}